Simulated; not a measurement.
{"formula": "Cr3TeO8", "space_group": "P6_3mc", "property": "magnetic ordering temperature, exchange couplings and magnons", "method": {"name": "r²SCAN+U (U = 1 eV on Cr) fit to collinear orders' energies, with a classical Monte Carlo", "program": "The DFT code and UppASD 6.0.2", "known_error": "On oxides and fluorides with a U it was mostly too low, and came within a quarter of the measured ordering temperature for 7 of 9 in our first test but only 1 of 11 in a second, where it gave 0.1 to 2 times the measured one, and it was far too high for a ferromagnetic iodide."}, "notes": ["These values belong to the calculated collinear order, which may well not be the real one, and another order would have others.", "The couplings are from the energies of collinear orders, with the relaxed crystal held. 12 runs were made, in cells of up to 48 atoms. The k-meshes have 54 to 100 points.", "The Curie–Weiss temperature is much rougher than an ordering temperature, and can have the wrong sign where couplings compete.", "A coupling's neighbours are the number of such pairs that an atom of its first site has, on average.", "With the same couplings, quantum spins S would have mean-field and Curie–Weiss temperatures (S + 1)/S times as large as these classical ones.", "With a U the couplings and magnons may still be too strong. Classical spins order too low, which can hide that in the temperature.", "The values leave out spin–orbit coupling.", "The remaining notes are on the crystal's structure and ground state.", "In our tests on oxides, the gap in r²SCAN with a U missed measured ones by 0.5 eV on average, and was about as often too wide as too narrow.", "r²SCAN+U can choose the wrong magnetic order, or give one to a crystal that really has none."], "caution": "The crystal's structure or ground state is in some doubt; see the notes after the results.", "values": {"curie_temperature_K": 51, "mean_field_temperature_K": 590, "curie_weiss_temperature_K": 590, "model_keeps_the_order": true, "magnon_bandwidth_meV": 182, "spin_wave_stiffness_meV_Å2": 23, "exchange_stiffness_pJ_per_m": 0.55, "mean_spins_with_what_they_induce_μB": {"Cr": 2.6}, "chief_couplings": [{"pair": "Cr–Cr", "distance_Å": 2.87, "neighbours": 2, "J_meV": 1.9}, {"pair": "Cr–Cr", "distance_Å": 3.01, "neighbours": 2, "J_meV": 73.4}, {"pair": "Cr–Cr", "distance_Å": 4.85, "neighbours": 4, "J_meV": 0.28}, {"pair": "Cr–Cr", "distance_Å": 5.09, "neighbours": 4, "J_meV": -1.4}, {"pair": "Cr–Cr", "distance_Å": 5.63, "neighbours": 4, "J_meV": 0.15}, {"pair": "Cr–Cr", "distance_Å": 5.7, "neighbours": 2, "J_meV": 0.25}, {"pair": "Cr–Cr", "distance_Å": 5.88, "neighbours": 2, "J_meV": 2.7}]}, "structure": {"cell": {"a": 5.877, "c": 9.05}, "sites": [["Cr", "6c", 0.1706, 0.8294, 0], ["Te", "2b", "1/3", "2/3", 0.2774], ["O", "2a", 0, 0, 0.0806], ["O", "2b", "1/3", "2/3", 0.8953], ["O", "6c", 0.172, 0.828, 0.3845], ["O", "6c", 0.4783, 0.5217, 0.1311]], "relaxed_in": "r²SCAN+U (U = 1 eV on Cr)", "starting_structure": "a calculated one from the Alexandria database"}, "ground_state": {"method": "r²SCAN+U", "program": "dft", "energy_above_hull_meV_per_atom": 111, "magnetic_order": "ferromagnetic", "kind_of_order_is_decided_in_this_method": false}, "notes_on_the_results": {"notes": ["They are fitted to E = −Σ J e·e over pairs of unit vectors, so a positive J favours parallel spins. There are 7 couplings, out to 5.9 Å, which take in those of longer bonds. The fit misses the energies by 0.17 meV per spin, where those energies span 100 meV per spin.", "All of one atom's couplings add up to: Cr +153 meV.", "In the model this order is stable against every small turn, so no spiral, canting or other order lies lower.", "The magnons are from linear spin-wave theory without anisotropy. Their stiffness is the geometric mean of three principal values that run from 17 to 27 meV Å².", "The remaining notes are on the crystal's structure and ground state.", "The magnetic order is undecided, since the lowest states are too close to rank with confidence."]}, "run_times": {"this_property": ["r²SCAN+U single point, 11 runs (spin-polarised): from 40 s (24 atoms, 100 k-points) to 4.0 min (48 atoms, 54 k-points) on 16 vCPUs, summing to 22 min.", "r²SCAN+U single point (24 atoms, 100 k-points, spin-polarised): 76 s on 4 vCPUs (Intel Xeon).", "UppASD, classical Heisenberg Monte Carlo temperature scan with the model's ground state and spin waves (6 spins and 60 couplings per cell, supercells of some thousands of spins): 25 s on 16 vCPUs (AMD EPYC).", "Together these used 6.1 vCPU-hours."]}}